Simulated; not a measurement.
{"formula": "Tl3Np2TiS6", "space_group": "C2/m", "property": "band gap", "method": {"name": "HSE06, without phonons or spin–orbit coupling", "program": "dft", "known_error": "We have no test on such magnets, and in our tests on four magnetic dioxides of actinides HSE06 missed the measured gap by 0.3 eV on average."}, "notes": ["The least direct gap is taken within one spin.", "Spin–orbit coupling, which is left out, may narrow this gap.", "In our tests on 202 insulators with thallium, it took 0.15 eV off the gap in the median, and up to 1.0.", "HSE06's band edges were sought on its k-mesh, at points where the ground state's bands lie at or near their edges, and where its own levels pointed to a narrower gap. So a place that symmetry doesn't fix is usually taken from those bands, and is only rough.", "HSE06 can hold up moments and open a false gap in a compound that is really a metal, as many with one d electron or a mixed valence are.", "HSE06 with spin–orbit coupling isn't set up here for magnets.", "Coordinates of k are in the reciprocal axes of the conventional cell.", "The remaining notes are on the crystal's structure and ground state.", "A partly filled 5f shell has several states in r²SCAN, and a calculation can end in one that is up to 0.1 eV per atom above the lowest, with another gap and another ranking of the magnetic orders.", "The ground state's moments on neptunium are the spins alone, without the orbital moments that spin–orbit coupling brings. The real moments on neptunium, and their order, may be quite different, or they may vanish.", "r²SCAN puts the filled 5f levels of neptunium too high and the empty ones too low, so the real gap may be much wider than r²SCAN's.", "The ground state's two gaps alone don't show whether spin–orbit coupling has inverted the bands.", "r²SCAN can choose the wrong magnetic order, or give one to a crystal that really has none."], "caution": "The crystal's structure or ground state is in some doubt; see the notes after the results.", "values": {"band_gap_eV": 1.21, "gap_type": "indirect", "valence_top_at": "zone-boundary point k = (0, 0, 0.5)", "conduction_bottom_at": "near k = (0.7, 0, −0.46)", "least_direct_gap_eV": 1.53, "least_direct_gap_at": "near k = (0.67, 0, −0.55)", "band_gap_with_spin_orbit_eV": null}, "structure": {"cell": {"a": 6.92, "b": 11.859, "c": 7.808, "beta": 106.28}, "sites": [["Tl", "2a", 0, 0, 0], ["Tl", "4g", 0, 0.3309, 0], ["Np", "4h", 0, 0.1694, 0.5], ["Ti", "2d", 0, 0.5, 0.5], ["S", "4i", 0.2611, 0, 0.6962], ["S", "8j", 0.221, 0.3452, 0.6951]], "relaxed_in": "r²SCAN", "starting_structure": "a calculated one from the Alexandria database"}, "ground_state": {"method": "r²SCAN", "program": "dft", "energy_above_hull_meV_per_atom": 43, "band_gap_eV": 0.28, "band_gap_with_spin_orbit_eV": 0.15, "magnetic_order": "ferromagnetic", "kind_of_order_is_decided_in_this_method": false}, "notes_on_the_results": {"notes": ["Both edges belong to the majority spin.", "The remaining notes are on the crystal's structure and ground state.", "The magnetic order is undecided, since the lowest states are too close to rank with confidence."]}, "run_times": {"this_property": ["HSE06 single point with band energies, 2 runs (12 atoms, 3×3×3 k-mesh, bands at 8 k-points, spin-polarised): 5.7 to 12 min each on 16 vCPUs.", "PBEsol+U single point, 2 runs (12 atoms, 12 k-points, spin-polarised): 12 to 65 s each on 4 vCPUs (AMD EPYC).", "PBEsol+U search for the lowest filling of the orbitals (12 atoms, 12 k-points, spin-polarised, light settings): 3.4 min on 4 vCPUs (AMD EPYC).", "Together these used 5.0 vCPU-hours."]}}